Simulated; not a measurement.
{"formula": "RhIBr2", "space_group": "C2/m", "property": "spin–orbit splittings at the band edges", "method": {"name": "r²SCAN with spin–orbit coupling", "program": "dft", "known_error": "In our tests on 11 semiconductors with no atom heavier than tellurium, r²SCAN's split-off energies were typically 5% under the measured ones (in Carrier and Wei, arXiv:cond-mat/0403409), while its gaps are usually too narrow, and its spin splittings have had only one test against measurement (Sakano et al., arXiv:1205.3005)."}, "notes": ["The bands, and so the gap, were made self-consistent with spin–orbit coupling, with no atom moved.", "The crystal has an inversion, which with time reversal keeps every level twofold, so no band's spins are split.", "Coordinates of k are in the reciprocal axes of the conventional cell.", "The remaining notes are on the crystal's structure and ground state.", "In our tests on compounds of Rh, Ir, Pd, Pt or Au with oxygen or a halogen, the gap in r²SCAN+rVV10 was typically 30 to 50% narrower than HSE06's, which may itself be too wide."], "structure": {"cell": {"a": 6.373, "b": 11.413, "c": 6.432, "beta": 106.52}, "sites": [["Rh", "4g", 0, 0.1693, 0], ["I", "4i", 0.2251, 0, 0.2416], ["Br", "8j", 0.2553, 0.1779, 0.7705]], "relaxed_in": "r²SCAN+rVV10", "starting_structure": "a calculated one from the Open Quantum Materials Database"}, "values": {"r²SCAN_gap_without_the_coupling_eV": 1.17, "r²SCAN_gap_with_the_coupling_eV": 1.15, "valence_top_at": "zone-boundary point k = (0, 1, 0)", "conduction_bottom_at": "near k = (0.18, 0.58, 0.17)", "valence_spin_splitting_meV": 0, "valence_spin_splitting_coefficient_α_eV_Å": 0, "conduction_spin_splitting_meV": 0, "conduction_spin_splitting_coefficient_α_eV_Å": 0}, "ground_state": {"method": "r²SCAN+rVV10", "program": "dft", "energy_above_hull_meV_per_atom": 0, "magnetic_order": "none"}, "notes_on_the_results": {"notes": ["Without the coupling, neither edge is a threefold level that lies clear of the other bands, so no split-off energy is given."]}, "run_times": {"this_property": ["r²SCAN single point, 2 runs (8 atoms): 8 s (36 k-points) and 26 s (192 k-points) on 4 vCPUs (Intel Xeon).", "r²SCAN single point with band energies, 3 runs (8 atoms, 36 k-points): from 13 s (bands at 39 k-points) to 19 s (bands at 118 k-points) on 4 vCPUs (Intel Xeon), summing to 46 s.", "r²SCAN+SOC single point with band energies (8 atoms, 36 k-points, with a search for the band edges over many further k-points): 12 s on 16 vCPUs (Intel Xeon).", "Together these used 8.5 vCPU-minutes."]}}